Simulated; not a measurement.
{"formula": "Cu3NbSe2S2", "space_group": "Cmm2", "property": "band gap", "method": {"name": "HSE06, without phonons or spin–orbit coupling, but for the values that name the coupling", "program": "dft", "known_error": "In our tests on nine compounds of Cu with an early transition metal, HSE06 was usually too wide, by 0.3 eV on average, and in two such oxides of Ag it was within 0.25."}, "notes": ["Coordinates of k are in the reciprocal axes of the conventional cell."], "structure": {"cell": {"a": 7.763, "b": 8.004, "c": 5.568}, "sites": [["Cu", "2a", 0, 0, 0], ["Cu", "4c", 0.25, 0.25, 0.4815], ["Nb", "2a", 0, 0, 0.4952], ["Se", "4d", 0.2585, 0, 0.7445], ["S", "4e", 0, 0.2344, 0.2519]], "relaxed_in": "r²SCAN", "starting_structure": "a calculated one from the Materials Project"}, "values": {"band_gap_eV": 2.32, "gap_type": "indirect", "valence_top_at": "zone-boundary point k = (0, 1, 0.5)", "conduction_bottom_at": "zone-boundary point k = (0, 0, 0.5)", "least_direct_gap_eV": 2.84, "least_direct_gap_at": "zone-boundary point k = (0, 0, 0.5)", "band_gap_with_spin_orbit_eV": 2.3}, "ground_state": {"method": "r²SCAN", "program": "dft", "energy_above_hull_meV_per_atom": 0, "band_gap_eV": 1.63, "magnetic_order": "none"}, "notes_on_the_results": {"notes": ["The gap with spin–orbit coupling is HSE06's, less the 0.02 eV that the coupling takes from the gap in r²SCAN on this structure."]}, "run_times": {"this_property": ["HSE06 single point with band energies (8 atoms, 54 k-points, bands at 8 k-points): 26 s on 16 vCPUs (AMD EPYC).", "r²SCAN+SOC single point with band energies (8 atoms, 48 k-points, with a search for the band edges over many further k-points): 20 s on 16 vCPUs (AMD EPYC).", "Together these used 12 vCPU-minutes.", "Of these, the runs added for a study of the band edges with spin–orbit coupling (methods run: r²SCAN+SOC) used 5.3 vCPU-minutes.", "A calculation may also rest on runs that weren't added for it."]}}